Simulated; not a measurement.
{"material": "amorphous SiO₂/largely crystalline HfO₂ with an oxide layer of 75% Zr and 25% Y", "family": "dipole layers between amorphous silica and largely crystalline hafnia", "design": {"dopant": "Y", "codopant": "Zr", "share": 75}, "added_cations_1e14_per_cm2": {"Y": 1.81, "Zr": 5.44}, "method": "Learned potentials made this structure. NEP89 quenched the two films, and PET-MAD relaxed them, and then, with every mass set to 25 u, melted the middle of the stack at 5000 K, held it at 3200 K for 4.5 ps, cooled it to 1400 K in 9 ps and then to 100 K, and relaxed it. r²SCAN at 500 eV (PAW, Γ point, dipole correction) then relaxed it for up to 12 steps, towards 0.12 eV/Å. Atoms tagged 0 stayed where the potentials put them, and those tagged 2 moved as one body. The undoped stacks' and crystalline oxides' values were calculated beforehand in the DFT code, with the same PAW files. A threshold shift is the vacuum step of a blank, which is the same stack with a layer of HfO₂, less this stack's.", "check_against_measurements": "This method missed its check: for six elements, differences between mean shifts were 0.32 V off, where 0.25 was allowed and predicting no change gives 0.44. That supports a large change's direction, and not its size. The other quantities are unchecked. Measured with Y alone, in other stacks: −0.14 V for 0.1 nm of its oxide, and −0.22 V for 0.7 nm (Zheng et al., IEEE Transactions on Electron Devices, 2022). No measured shift was compared for Zr.", "limits": "There is no silicon channel, gate metal or fixed charge, and the layer was put at the interface by hand. The potentials have no explicit long-range electrostatics. PET-MAD's energies favour large dipoles more than r²SCAN's do, so it probably exaggerates differences between layers. The slab's free faces can set its gap. The melt's height is fixed by an assumed volume for each oxide, which the added thickness mostly repeats.", "note": "This is one small glass. Its step scatters from glass to glass by 0.6 to 1.2 V, depending on the layer, so only the mean of many is a prediction. A state's shares are as the DFT code divides it among the atoms, and another division would give other shares.", "zero_of_the_shifts": "The blank only adds HfO₂ to HfO₂, which should shift nothing, yet its vacuum step lies 0.26 ± 0.05 V from that of the stack with no layer, for an unknown cause. So the zero of these shifts is unsure by about that much, and those from the blank were mostly more negative than the measured ones. This layer's mean shift is negative from the blank and positive from the stack with no layer, so the calculation doesn't show which way it moves a threshold.", "threshold_shift_of_all_cells_V": {"mean": -0.12, "standard_error": 0.061, "cells": 127, "mean_from_the_stack_with_no_layer": 0.141}, "r2SCAN": {"vacuum_step_hafnia_less_silica_eV": -1.092, "slab_gap_eV": 3.865, "highest_filled_state_shares": {"Si": 0.0, "O": 0.95, "Hf": 0.05, "Zr": 0.0, "Y": 0.0}, "lowest_empty_state_shares": {"Si": 0.01, "O": 0.33, "Hf": 0.06, "Zr": 0.6, "Y": 0.0}, "threshold_shift_V": -0.175, "largest_force_left_eV_per_angstrom": 0.084, "dopants": {"Y": {"effective_coordination_number": 5.34, "oxygen_bond_angstrom": 2.263, "share_of_its_oxygens_on_Si": 0.75, "share_of_its_oxygens_on_Hf": 0.17}, "Zr": {"effective_coordination_number": 4.93, "oxygen_bond_angstrom": 2.058, "share_of_its_oxygens_on_Si": 0.46, "share_of_its_oxygens_on_Hf": 0.5}}, "Si_O_Si_bridges": 39, "oxygens_on_one_Si": 17, "O_O_bonds": 0}, "structure_from_the_learned_potentials": {"cell_angstrom": [10.5, 10.5, 29.0], "elements": "Si O Si O O O O O O Si O O Si O O O Si O O O Si O O O Si O O O O O Si O Si Si Si Si Si Si O O O O O Si Si O O O Si O O Si O Si Si O O Si O Si O O O O Si O O O O O Si O O O O Hf O O O O Hf O O Hf O Hf Hf O O O O O Hf O Hf O Hf O Hf Hf Hf O Hf O Hf O Hf O Hf O O Hf O O Hf O Hf O O O O O O Hf Hf Hf Hf O O O O Hf O O O O O O O O O Hf O O O Zr O O O O O O Zr Y Zr O O Zr Zr O O O O Zr O Y O", "tags": "11010110011110111000000011111010111100011100100100101001100110111001000112222112122212121111211211121212221122211211221112111221122222221111221211111111111111111111111", "positions_angstrom": [[8.419, 3.334, 11.64], [7.632, 2.783, 12.897], [9.562, 9.841, 6.5], [8.872, 6.916, 12.661], [8.583, 8.67, 5.892], [10.403, 5.571, 10.662], [3.534, 5.444, 9.974], [3.155, 3.699, 8.055], [9.185, 4.072, 5.795], [4.344, 3.577, 13.889], [2.226, 1.168, 11.814], [0.89, 9.439, 12.396], [7.605, 8.365, 9.704], [2.905, 9.26, 7.788], [3.512, 1.024, 9.205], [5.725, 3.165, 10.046], [3.031, 10.01, 9.196], [1.441, 1.63, 7.491], [7.373, 2.01, 5.974], [2.531, 6.176, 7.505], [7.741, 3.559, 6.426], [5.068, 5.57, 7.785], [2.299, 7.861, 5.564], [6.284, 1.317, 8.246], [8.704, 0.46, 10.88], [1.28, 3.244, 9.813], [10.247, 0.764, 10.871], [5.43, 4.397, 14.718], [8.225, 9.857, 9.837], [8.574, 0.166, 7.517], [9.084, 5.93, 16.448], [7.752, 3.458, 8.082], [5.136, 9.299, 11.227], [6.842, 2.578, 9.13], [4.191, 7.594, 13.574], [3.356, 5.265, 11.577], [7.122, 0.737, 6.99], [2.515, 6.272, 5.887], [0.587, 4.054, 7.51], [9.966, 9.508, 17.856], [8.152, 0.063, 12.34], [3.786, 6.554, 12.386], [2.121, 0.061, 5.586], [1.067, 1.28, 5.922], [8.987, 6.17, 11.246], [4.037, 5.784, 5.41], [10.129, 0.573, 5.587], [1.608, 9.811, 9.938], [3.575, 5.255, 8.339], [0.416, 9.106, 7.012], [10.034, 3.294, 11.807], [7.108, 8.424, 6.591], [8.008, 4.817, 11.181], [5.492, 5.781, 6.224], [1.964, 9.177, 6.462], [6.408, 8.359, 10.825], [5.574, 7.22, 14.38], [1.657, 3.068, 8.227], [7.347, 8.009, 8.15], [0.642, 4.178, 11.002], [8.617, 7.21, 10.086], [6.373, 9.893, 6.431], [7.608, 1.684, 16.029], [4.107, 9.103, 10.037], [1.18, 0.102, 11.278], [0.985, 2.749, 5.213], [1.237, 5.369, 5.339], [8.069, 2.064, 10.392], [6.233, 7.219, 5.958], [6.572, 4.59, 5.898], [0.334, 4.105, 5.91], [4.235, 4.069, 12.285], [4.286, 9.288, 19.544], [2.359, 7.938, 21.967], [0.596, 3.004, 23.782], [4.108, 6.824, 22.254], [5.853, 5.417, 21.768], [0.613, 1.284, 20.028], [4.095, 1.306, 20.097], [7.612, 0.197, 23.719], [6.097, 10.356, 19.779], [4.104, 3.008, 23.78], [0.602, 0.195, 23.725], [4.102, 1.573, 22.255], [9.827, 9.364, 14.908], [0.608, 6.821, 22.26], [9.259, 5.207, 19.64], [7.6, 3.007, 23.778], [7.552, 3.994, 19.521], [4.319, 1.674, 16.379], [0.412, 1.733, 16.37], [3.912, 6.157, 16.331], [9.35, 4.157, 23.355], [9.124, 1.414, 18.222], [5.928, 5.294, 19.54], [2.346, 0.161, 21.77], [9.263, 10.435, 19.7], [4.814, 9.106, 16.868], [7.68, 3.009, 17.642], [2.35, 4.156, 23.355], [2.418, 10.375, 19.623], [5.852, 2.688, 21.96], [0.53, 7.938, 18.582], [4.1, 5.448, 23.721], [0.598, 1.57, 22.253], [4.114, 8.256, 23.782], [5.902, 0.148, 16.332], [0.526, 6.56, 20.131], [5.853, 4.158, 23.349], [7.607, 8.257, 23.78], [5.858, 7.941, 21.958], [4.019, 7.776, 18.096], [2.172, 3.705, 17.346], [9.351, 5.417, 21.774], [2.348, 5.196, 19.707], [0.745, 4.013, 19.773], [9.361, 9.409, 23.351], [9.361, 7.938, 21.967], [4.004, 4.049, 19.587], [2.419, 1.338, 18.11], [7.556, 9.672, 16.768], [0.612, 8.254, 23.787], [7.67, 9.234, 19.653], [4.311, 2.418, 18.365], [0.498, 2.493, 18.374], [7.603, 1.573, 22.249], [5.861, 9.406, 23.35], [7.613, 6.393, 20.162], [0.624, 9.253, 20.079], [5.855, 0.164, 21.768], [7.599, 5.449, 23.727], [7.608, 6.824, 22.254], [4.104, 0.197, 23.724], [2.349, 2.685, 21.97], [9.356, 0.164, 21.764], [2.344, 5.412, 21.772], [6.009, 1.196, 18.212], [4.554, 8.916, 12.689], [4.039, 6.596, 19.988], [2.19, 0.186, 14.84], [0.602, 5.446, 23.732], [2.359, 9.406, 23.356], [7.62, 1.214, 20.258], [9.35, 2.691, 21.962], [2.884, 3.656, 14.717], [1.25, 9.137, 14.238], [2.778, 7.769, 14.395], [5.555, 0.388, 11.436], [2.032, 6.384, 18.01], [2.239, 8.911, 18.097], [8.042, 6.931, 15.64], [0.104, 5.743, 15.813], [6.536, 1.114, 13.131], [4.013, 2.04, 10.976], [5.995, 5.845, 15.989], [5.746, 3.874, 17.731], [7.885, 4.746, 16.466], [9.157, 0.227, 16.41], [2.135, 5.302, 16.173], [4.759, 2.046, 13.538], [9.551, 3.876, 17.996], [5.819, 6.583, 17.966], [1.882, 4.678, 11.909], [2.373, 1.84, 15.855], [9.441, 6.528, 17.967], [7.91, 8.326, 14.01], [6.443, 10.147, 14.411]]}, "structure_after_r2SCAN": {"cell_angstrom": [10.5, 10.5, 29.0], "elements": "Si O Si O O O O O O Si O O Si O O O Si O O O Si O O O Si O O O O O Si O Si Si Si Si Si Si O O O O O Si Si O O O Si O O Si O Si Si O O Si O Si O O O O Si O O O O O Si O O O O Hf O O O O Hf O O Hf O Hf Hf O O O O O Hf O Hf O Hf O Hf Hf Hf O Hf O Hf O Hf O Hf O O Hf O O Hf O Hf O O O O O O Hf Hf Hf Hf O O O O Hf O O O O O O O O O Hf O O O Zr O O O O O O Zr Y Zr O O Zr Zr O O O O Zr O Y O", "tags": "11010110011110111000000011111010111100011100100100101001100110111001000112222112122212121111211211121212221122211211221112111221122222221111221211111111111111111111111", "positions_angstrom": [[8.434, 3.26, 11.682], [7.662, 2.671, 12.928], [9.562, 9.841, 6.5], [8.938, 6.814, 12.658], [8.583, 8.67, 5.892], [10.38, 5.497, 10.606], [3.531, 5.402, 9.968], [3.155, 3.699, 8.055], [9.185, 4.072, 5.795], [4.381, 3.359, 13.816], [2.249, 1.117, 11.776], [0.992, 9.303, 12.239], [7.604, 8.306, 9.706], [2.905, 9.26, 7.788], [3.566, 1.0, 9.161], [5.745, 3.139, 10.06], [3.018, 10.013, 9.182], [1.441, 1.63, 7.491], [7.373, 2.01, 5.974], [2.531, 6.176, 7.505], [7.741, 3.559, 6.426], [5.068, 5.57, 7.785], [2.299, 7.861, 5.564], [6.284, 1.317, 8.246], [8.707, 0.404, 10.884], [1.284, 3.216, 9.816], [10.24, 0.749, 10.925], [5.513, 4.147, 14.613], [8.248, 9.789, 9.848], [8.574, 0.166, 7.517], [9.19, 5.457, 16.395], [7.752, 3.458, 8.082], [5.118, 9.197, 11.238], [6.861, 2.564, 9.138], [4.332, 7.386, 13.566], [3.381, 5.151, 11.558], [7.122, 0.737, 6.99], [2.515, 6.272, 5.887], [0.587, 4.054, 7.51], [10.079, 8.988, 17.779], [8.185, -0.023, 12.343], [4.001, 6.35, 12.368], [2.121, 0.061, 5.586], [1.067, 1.28, 5.922], [8.982, 6.085, 11.238], [4.037, 5.784, 5.41], [10.129, 0.573, 5.587], [1.538, 9.904, 9.806], [3.575, 5.255, 8.339], [0.416, 9.106, 7.012], [10.054, 3.258, 11.84], [7.108, 8.424, 6.591], [8.001, 4.733, 11.214], [5.492, 5.781, 6.224], [1.964, 9.177, 6.462], [6.355, 8.268, 10.749], [5.706, 7.018, 14.387], [1.657, 3.068, 8.227], [7.347, 8.009, 8.15], [0.646, 4.14, 11.006], [8.579, 7.121, 10.088], [6.373, 9.893, 6.431], [7.772, 1.196, 15.981], [3.993, 9.084, 10.118], [1.187, 0.074, 11.227], [0.985, 2.749, 5.213], [1.237, 5.369, 5.339], [8.076, 2.011, 10.397], [6.233, 7.219, 5.958], [6.572, 4.59, 5.898], [0.334, 4.105, 5.91], [4.164, 3.877, 12.245], [4.363, 8.698, 19.584], [2.491, 7.312, 21.91], [0.728, 2.379, 23.725], [4.24, 6.199, 22.197], [5.986, 4.792, 21.711], [0.758, 0.701, 19.961], [4.246, 0.712, 20.036], [7.744, -0.428, 23.662], [6.188, 9.764, 19.707], [4.236, 2.383, 23.724], [0.734, -0.43, 23.668], [4.234, 0.948, 22.199], [10.064, 9.045, 14.807], [0.74, 6.196, 22.204], [9.402, 4.662, 19.579], [7.732, 2.382, 23.721], [7.726, 3.421, 19.487], [4.47, 1.176, 16.319], [0.583, 1.219, 16.32], [4.014, 5.801, 16.27], [9.482, 3.532, 23.298], [9.266, 0.904, 18.181], [6.068, 4.703, 19.486], [2.478, -0.465, 21.713], [9.362, 9.879, 19.632], [5.107, 8.607, 17.016], [7.833, 2.516, 17.591], [2.482, 3.531, 23.298], [2.528, 9.828, 19.563], [5.984, 2.063, 21.903], [0.652, 7.403, 18.526], [4.232, 4.823, 23.665], [0.73, 0.945, 22.196], [4.246, 7.631, 23.725], [6.071, -0.359, 16.288], [0.652, 5.989, 20.069], [5.985, 3.533, 23.292], [7.74, 7.632, 23.723], [5.99, 7.315, 21.902], [4.144, 7.228, 18.117], [2.28, 3.235, 17.29], [9.483, 4.792, 21.718], [2.47, 4.617, 19.654], [0.87, 3.438, 19.746], [9.493, 8.784, 23.294], [9.493, 7.313, 21.91], [4.109, 3.46, 19.552], [2.564, 0.833, 18.054], [7.786, 9.098, 16.269], [0.745, 7.628, 23.731], [7.772, 8.683, 19.434], [4.47, 1.853, 18.34], [0.644, 1.96, 18.335], [7.735, 0.948, 22.192], [5.993, 8.781, 23.294], [7.739, 5.815, 20.098], [0.731, 8.681, 20.02], [5.987, -0.461, 21.711], [7.731, 4.824, 23.67], [7.74, 6.198, 22.198], [4.236, -0.428, 23.667], [2.481, 2.06, 21.913], [9.488, -0.462, 21.707], [2.476, 4.787, 21.715], [6.172, 0.628, 18.155], [4.575, 8.739, 12.693], [4.173, 6.004, 19.933], [2.385, -0.115, 14.651], [0.734, 4.82, 23.675], [2.491, 8.781, 23.299], [7.738, 0.603, 20.198], [9.482, 2.066, 21.905], [2.972, 3.354, 14.705], [1.417, 8.853, 14.04], [2.911, 7.493, 14.368], [5.599, 0.257, 11.457], [2.164, 5.869, 18.001], [2.367, 8.389, 18.036], [8.163, 6.455, 15.571], [0.216, 5.292, 15.773], [6.602, 0.95, 13.183], [4.1, 1.903, 10.969], [6.129, 5.533, 15.913], [5.896, 3.293, 17.766], [7.976, 4.293, 16.447], [9.393, -0.219, 16.347], [2.241, 4.877, 16.15], [4.772, 1.84, 13.453], [9.709, 3.366, 17.914], [5.933, 6.019, 17.929], [1.866, 4.703, 11.917], [2.545, 1.443, 15.781], [9.548, 6.027, 17.921], [7.979, 8.095, 14.15], [6.348, 9.883, 14.301]]}, "run_times": ["melt and quench of 2 cells with the learned potential PET-MAD, 64 runs (167 atoms): 2,131 to 6,857 s each on 4 vCPUs (AMD EPYC, Intel Xeon).", "r²SCAN relaxation, 127 runs (167 atoms): 118 to 1,053 s each on 16 vCPUs (AMD EPYC, Intel Xeon).", "HSE06 single point, 4 runs (167 atoms): 379 to 1,100 s each on 16 vCPUs (AMD EPYC)."]}